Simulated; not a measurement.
{"formula": "RhCuAuZn", "space_group": "Pmmm", "property": "optical response and colour of a metal", "method": {"name": "r²SCAN", "program": "dft", "known_error": "In our tests on 21 metals, its reflectance near 633 nm missed the measured one by 4 percentage points in the median, but by 19 to 28 in copper, TiN and AuAl₂, and in an earlier test by 38 in VN."}, "notes": ["The spectrum is that of independent particles, without local fields or spin–orbit coupling. The free electrons' damping isn't calculated, but taken as 0.1 eV. The transitions between bands are smeared by 0.1 eV, and their lifetimes, which would smooth peaks and dips, are left out.", "A reflectance is a flat surface's at normal incidence, and the colour is that of its mirror reflection in daylight. They and ε are means over polarisations. The film is free-standing and has that mean ε, and the sunlight is AM1.5G. The sphere is far smaller than the wavelength, and a value for a range is a mean over photon energy. The dip is the lowest clear local minimum from 390 to 750 nm, and its place is only rough.", "r²SCAN puts the filled d bands of Cu and Au too high, so any transitions from them begin too low, in a true metal by some tenths of an eV.", "The lowest plasmon is taken as the first energy at which ε₁ rises through zero with an ε₂ under 2, or under 5 if that zero is sharp."], "structure": {"cell": {"a": 3.489, "b": 3.906, "c": 4.095}, "sites": [["Rh", "1a", 0, 0, 0], ["Cu", "1d", 0.5, 0, 0.5], ["Au", "1g", 0, 0.5, 0.5], ["Zn", "1f", 0.5, 0.5, 0]], "relaxed_in": "r²SCAN", "starting_structure": "a calculated one from the Alexandria database"}, "values": {"unscreened_plasma_energy_of_free_electrons_eV": 5.35, "least_unscreened_plasma_energy_over_polarisations_eV": 5.09, "polarisation_of_plasmon_and_onset": "none, as they are those of the mean ε", "lowest_plasmon_eV": null, "interband_onset_eV": null, "reflectance_percent": {"450 nm": 49, "550 nm": 52, "633 nm": 57, "650 nm": 57}, "permittivity_at_633_nm": {"ε1": -3.6, "ε2": 19}, "dip_in_reflectance": {"wavelength_nm": 440, "reflectance_percent": 49}, "interband_ε2": {"0.5 eV": 44, "0.75 eV": 36, "1 eV": 26, "1.25 eV": 21, "1.5 eV": 21, "2 eV": 18, "3 eV": 15, "5 eV": 6.2}, "plasmonic_quality_−ε1/ε2_at_633_nm": 0.18, "colour_CIELAB": {"L*": 78, "a*": 1, "b*": 3, "C*": 4}, "sunlight_absorbed_by_an_opaque_piece_percent": 40, "daylight_through_a_10_nm_film_percent": 26, "width_of_hyperbolic_range_eV": 0.0, "absorption_of_a_small_sphere_in_water_um2_per_um3": {"400 to 700 nm": 16, "700 to 1350 nm": 5.8}, "mean_interband_ε2_from_800_to_2500_nm": 28}, "ground_state": {"method": "r²SCAN", "program": "dft", "energy_above_hull_meV_per_atom": 37, "magnetic_order": "none"}, "notes_on_the_results": {"notes": ["The free electrons' plasma energy is 5.35 eV (5.1 along a, 5.6 along b and 5.3 along c). The mean ε₁ first rises through zero at 6.00 eV, but with an ε₂ of 5.0 that is too damped to count as a plasmon. With such a loss a zero counts only if its width is under a fifth of its energy, and this one's width is more than that energy. The mean ε has no plasmon up to 24 eV.", "The mean ε₂ of the transitions between bands is already over 1 at 0.3 eV, the lowest energy that is looked at, so no onset is given.", "At 633 nm, depending on the polarisation, it reflects 61% along a, 53% along b and 57% along c, a contrast of 8 points.", "The absorption of a small sphere of it in water has no strong, clear peak between 0.5 and 5 eV, but rises to 76 μm² per μm³ by 5 eV. The sphere's plasmon needs ε₁ near −3.5 and a small ε₂.", "From 5.79 eV to 6.93 eV, ε₁ is negative for one polarisation and positive for another, and that is the widest of several such stretches. But to count as hyperbolic it has to be larger in size than ε₂ in both, and no such range is 0.05 eV wide. Within that stretch it comes nearest at 5.98 eV, where ε is −0.11 + 5.2i along a, −0.60 + 4.8i along b and 0.62 + 4.8i along c."]}, "run_times": {"this_property": ["r²SCAN single point with independent-particle optics (4 atoms, 1,008 k-points, 504-point k-mesh for the optics, 59 bands, k·p interpolation between the k-points): 47 s on 4 vCPUs (AMD EPYC)."]}}